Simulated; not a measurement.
{"formula": "TaV2Ga", "space_group": "P4/mmm", "property": "optical response and colour of a metal", "method": {"name": "r²SCAN", "program": "dft", "known_error": "In our tests on 21 metals, its reflectance near 633 nm missed the measured one by 4 percentage points in the median, but by 19 to 28 in copper, TiN and AuAl₂, and in an earlier test by 38 in VN."}, "notes": ["The spectrum is that of independent particles, without local fields or spin–orbit coupling. The free electrons' damping isn't calculated, but taken as 0.1 eV. The transitions between bands are smeared by 0.1 eV, and their lifetimes, which would smooth peaks and dips, are left out.", "A reflectance is a flat surface's at normal incidence, and the colour is that of its mirror reflection in daylight. They and ε are means over polarisations. The film is free-standing and has that mean ε, and the sunlight is AM1.5G. The sphere is far smaller than the wavelength, and a value for a range is a mean over photon energy. The dip is the lowest clear local minimum from 390 to 750 nm, and its place is only rough.", "These are the figures of the magnetic order that is given, and can change much with that order. The plasma energy and colour can be far off if the moments are false.", "The lowest plasmon is taken as the first energy at which ε₁ rises through zero with an ε₂ under 2, or under 5 if that zero is sharp. The strongest peak of energy loss can lie far higher. Over 8 eV ε₁ often grazes zero, so the plasmon can be many eV wide, and another zero could have counted. Its energy hasn't been tested against measurement.", "The remaining notes are on the crystal's structure and ground state.", "r²SCAN can give a metal moments that are too large, or that the real one lacks, and can choose the wrong order.", "r²SCAN's large moments on V made several metals' volumes over 5% too large in our tests."], "structure": {"cell": {"a": 4.271, "c": 3.327}, "sites": [["Ta", "1a", 0, 0, 0], ["V", "2e", 0, 0.5, 0.5], ["Ga", "1c", 0.5, 0.5, 0]], "relaxed_in": "r²SCAN", "starting_structure": "a calculated one from the Alexandria database"}, "values": {"unscreened_plasma_energy_of_free_electrons_eV": 2.59, "least_unscreened_plasma_energy_over_polarisations_eV": 2.22, "polarisation_of_plasmon_and_onset": "along c", "lowest_plasmon_eV": 19.44, "interband_onset_eV": null, "reflectance_percent": {"450 nm": 50, "550 nm": 57, "633 nm": 54, "650 nm": 54}, "permittivity_at_633_nm": {"ε1": 12, "ε2": 27}, "dip_in_reflectance": {"wavelength_nm": 440, "reflectance_percent": 49}, "interband_ε2": {"0.5 eV": 22, "0.75 eV": 36, "1 eV": 31, "1.25 eV": 30, "1.5 eV": 27, "2 eV": 27, "3 eV": 21, "5 eV": 10}, "colour_CIELAB": {"L*": 79, "a*": -2, "b*": 5, "C*": 5}, "sunlight_absorbed_by_an_opaque_piece_percent": 45, "daylight_through_a_10_nm_film_percent": 16, "width_of_hyperbolic_range_eV": 0.0, "absorption_of_a_small_sphere_in_water_um2_per_um3": {"400 to 700 nm": 9.9, "700 to 1350 nm": 3.3}, "mean_interband_ε2_from_800_to_2500_nm": 30}, "ground_state": {"method": "r²SCAN", "program": "dft", "energy_above_hull_meV_per_atom": 42, "magnetic_order": "antiferromagnetic"}, "notes_on_the_results": {"notes": ["The free electrons' plasma energy is 2.59 eV (2.2 across c and 3.2 along c). The plasmon is given for light polarised along c, where the crystal conducts best. That polarisation's ε₁ first rises through zero at 0.44 eV, but with an ε₂ of 41 that is too damped to count as a plasmon. The lowest zero that is sharp, or has little loss, is the plasmon at 19.44 eV.", "Up to 8 eV, the mean ε₂ of the transitions between bands has a local peak of 37 at 0.8 eV. For light polarised along c, the ε₂ of the transitions between bands is already over 1 at 0.3 eV, the lowest energy that is looked at, so no onset is given. A clear window, in which it stays under 1 just above the plasmon, is looked for only where the plasmon lies under 5 eV.", "The absorption of a small sphere of it in water has no strong, clear peak between 0.5 and 5 eV, but rises to 52 μm² per μm³ by 5 eV. The sphere's plasmon needs ε₁ near −3.5 and a small ε₂.", "From 3.55 eV to 3.93 eV, ε₁ is negative for one polarisation and positive for another, and that is the widest of several such stretches. But to count as hyperbolic it has to be larger in size than ε₂ in both, and no such range is 0.05 eV wide. Within that stretch it comes nearest at 3.64 eV, where ε is −2.0 + 17i across c and 1.1 + 16i along c."]}, "run_times": {"this_property": ["r²SCAN single point with independent-particle optics (8 atoms, 720 k-points, 180-point k-mesh for the optics, 121 bands, k·p interpolation between the k-points, spin-polarised): 3.8 min on 4 vCPUs (Intel Xeon)."]}}